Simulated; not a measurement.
{"formula": "Sr3Zn2Al4", "space_group": "C2/m", "property": "relaxed structure and formation energy", "method": {"name": "r²SCAN", "program": "dft", "known_error": "On alloys and other crystals with few anions or none in our tests, it missed measured formation enthalpies by 0.05 eV per atom and volumes by 1.5% on average. Its competing phases and elements may have used any of our builds. Put on one zero, their energies agreed within 0.13 meV per atom in nine of ten, but about one magnetic run in fifty ended in another state."}, "notes": ["DFT took every step of the relaxation. No distortion of lower symmetry was looked for, except any that an order of spins or orbitals brings, so the crystal may be unstable against one.", "The hull is built from a list of measured and predicted phases of these elements, in the same method. Most of those were relaxed by a learned potential and then loosely by DFT, which in a few left the potential's cell as it was.", "The states at the Fermi level are averaged over about 0.1 eV.", "A label such as Sr1 counts that element's sites, in the structure's order.", "The formation energy is relative to fcc Sr (ferromagnetic in r²SCAN, unlike the real metal; the moments lower that metal by about 8 meV per Sr atom), hcp Zn and fcc Al.", "Our list of phases has no other structure of this formula, so none was compared."], "caution": "Some of these results are doubtful; see the notes after them.", "values": {"formation_energy_eV_per_atom": -0.247, "energy_above_hull_meV_per_atom": 52, "cohesive_energy_eV_per_atom": 2.77, "band_gap_eV": 0.0, "states_at_fermi_level_per_eV_per_atom": 0.36, "unenhanced_sommerfeld_coefficient_mJ_per_K2_per_mol_of_atoms": 0.85, "density_g_per_cm3": 3.59, "volume_Å3_per_atom": 25.8, "magnetic_order": "none", "dimensions_of_bonding": 3, "is_polar": false, "nearest_neighbours_Å": {"Zn–Al": 2.63, "Sr–Al": 3.27}, "neighbours": {"Sr1": "8 Al (2 at 3.32, 4 at 3.43 and 2 at 3.70 Å) and 4 Zn at 3.85 Å", "Sr2": "8 Al at 3.27 to 3.47 Å, 4 Zn (2 at 3.30, 1 at 3.34 and 1 at 3.38 Å) and 1 Sr at 3.93 Å", "Zn": "4 Al (1 at 2.63, 2 at 2.64 and 1 at 3.07 Å) and 6 Sr (4 at 3.30 to 3.38 and 2 at 3.85 Å)", "Al1": "3 Zn (2 at 2.64 and 1 at 3.07 Å), 1 Al at 2.94 Å and 6 Sr at 3.27 to 3.70 Å", "Al2": "1 Zn at 2.63 Å, 2 Al at 2.73 Å and 6 Sr at 3.32 to 3.43 Å"}, "shortest_distances_of_other_pairs_Å": {"Zn–Zn": 3.99}, "lowest_mixture_of_other_formulas": [{"formula": "Sr4Al5", "space_group": "P6_3/mmc", "share_of_atoms": 0.444, "formation_energy_eV_per_atom": -0.282, "structure_is_by_analogy": true}, {"formula": "SrZn2Al2", "space_group": "I4/mmm", "share_of_atoms": 0.432, "formation_energy_eV_per_atom": -0.329, "structure_is_by_analogy": true}, {"formula": "Sr2Zn2Al", "space_group": "Immm", "share_of_atoms": 0.123, "formation_energy_eV_per_atom": -0.257, "structure_is_from": "Alexandria"}], "energy_above_that_mixture_meV_per_atom": 52, "lower_form_from_a_second_start": {"space_group": "C2/m", "cell": {"a": 11.323, "b": 4.695, "c": 9.087, "beta": 110.4}, "sites": [["Sr", "2a", 0, 0, 0], ["Sr", "4i", 0.3206, 0, 0.3489], ["Zn", "4i", 0.4074, 0, 0.7345], ["Al", "4i", 0.0208, 0, 0.359], ["Al", "4i", 0.2586, 0, 0.9211]]}}, "structure": {"cell": {"a": 11.455, "b": 4.631, "c": 9.046, "beta": 104.6}, "sites": [["Sr", "2a", 0, 0, 0], ["Sr", "4i", 0.3664, 0, 0.3146], ["Zn", "4i", 0.336, 0, 0.6725], ["Al", "4i", 0.0984, 0, 0.4222], ["Al", "4i", 0.2721, 0, 0.9321]], "relaxed_in": "r²SCAN", "before_relaxation": {"source": "a calculated one from the Alexandria database", "space_group": "C2/m", "cell": {"a": 11.452, "b": 4.661, "c": 9.09, "beta": 105.26}, "sites": [["Sr", "2a", 0, 0, 0], ["Sr", "4i", 0.3636, 0, 0.3151], ["Zn", "4i", 0.3382, 0, 0.6736], ["Al", "4i", 0.095, 0, 0.4211], ["Al", "4i", 0.2724, 0, 0.9331]]}}, "notes_on_the_results": {"notes": ["Started from a learned potential's guess instead, DFT relaxes the crystal into another form, with space group C2/m and 25.16 Å³ per atom, which is 9 meV per atom lower, and which the energy above the hull doesn't count.", "Neighbours in that form: Sr1 has 8 Al (2 at 3.19, 2 at 3.25 and 4 at 3.48 Å), 4 Zn at 3.27 Å and 2 Sr at 3.90 Å. Sr2 has 8 Al at 3.24 to 3.70 Å, 4 Zn (1 at 3.29, 2 at 3.37 and 1 at 3.42 Å) and 1 Sr at 3.90 Å. Zn has 3 Al (2 at 2.72 and 1 at 2.78 Å) and 6 Sr at 3.27 to 3.42 Å. Al1 has 2 Zn at 2.72 Å, 2 Al at 2.76 and 3.30 Å and 6 Sr at 3.19 to 3.53 Å. Al2 has 1 Zn at 2.78 Å, 3 Al (2 at 2.79 and 1 at 3.30 Å) and 6 Sr at 3.25 to 3.70 Å.", "The other values and the later notes are of the crystal, and not of that form.", "No moments survive from a start with parallel spins."]}, "run_times": {"relaxation_and_ground_state": ["The learned potential PET-MAD, first guess at the structure, which DFT may not use (9 atoms): 15 s on 4 vCPUs (AMD EPYC).", "r²SCAN single point, 4 runs (9 atoms): from 9 s (162 k-points, light settings) to 13 s (50 k-points, spin-polarised) on 4 vCPUs (AMD EPYC), summing to 43 s.", "r²SCAN single point, 4 runs (9 atoms): from 7 s (162 k-points, spin-polarised, light settings) to 13 s (450 k-points) on 16 vCPUs (AMD EPYC), summing to 40 s.", "r²SCAN relaxation, 3 runs (9 atoms): from 6 s (72 k-points, 4 steps) to 15 s (192 k-points, 5 steps) on 16 vCPUs (AMD EPYC), summing to 32 s.", "r²SCAN single point with band energies (9 atoms, 200 k-points, bands at 282 k-points): 12 s on 16 vCPUs (AMD EPYC).", "Together these used 26 vCPU-minutes."]}}